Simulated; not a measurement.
{"formula": "La4RuBi2", "space_group": "I4/mmm", "property": "optical response and colour of a metal", "method": {"name": "r²SCAN+rVV10", "program": "dft", "known_error": "In our tests on 21 metals, its reflectance near 633 nm missed the measured one by 4 percentage points in the median, but by 19 to 28 in copper, TiN and AuAl₂, and in an earlier test by 38 in VN."}, "notes": ["The spectrum is that of independent particles, without local fields or spin–orbit coupling. The free electrons' damping isn't calculated, but taken as 0.1 eV. The transitions between bands are smeared by 0.1 eV, and their lifetimes, which would smooth peaks and dips, are left out.", "A reflectance is a flat surface's at normal incidence, and the colour is that of its mirror reflection in daylight. They and ε are means over polarisations. The film is free-standing and has that mean ε, and the sunlight is AM1.5G. The sphere is far smaller than the wavelength, and a value for a range is a mean over photon energy.", "r²SCAN+rVV10 misplaces the f levels of La, so the transitions from or to them are unreliable.", "The lowest plasmon is taken as the first energy at which ε₁ rises through zero with an ε₂ under 2, or under 5 if that zero is sharp. The strongest peak of energy loss can lie far higher. Over 8 eV ε₁ often grazes zero, so the plasmon can be many eV wide, and another zero could have counted. Its energy hasn't been tested against measurement."], "structure": {"cell": {"a": 5.169, "c": 17.611}, "sites": [["La", "4c", 0, 0.5, 0], ["La", "4e", 0, 0, 0.1719], ["Ru", "2a", 0, 0, 0], ["Bi", "4e", 0, 0, 0.3596]], "relaxed_in": "r²SCAN+rVV10", "starting_structure": "a calculated one from the Alexandria database"}, "values": {"unscreened_plasma_energy_of_free_electrons_eV": 2.93, "least_unscreened_plasma_energy_over_polarisations_eV": 2.45, "polarisation_of_plasmon_and_onset": "across c", "lowest_plasmon_eV": 10.63, "interband_onset_eV": null, "reflectance_percent": {"450 nm": 45, "550 nm": 43, "633 nm": 40, "650 nm": 40}, "permittivity_at_633_nm": {"ε1": 8.1, "ε2": 12}, "interband_ε2": {"0.5 eV": 37, "0.75 eV": 25, "1 eV": 18, "1.25 eV": 12, "1.5 eV": 11, "2 eV": 12, "3 eV": 13, "5 eV": 8.5}, "colour_CIELAB": {"L*": 72, "a*": -2, "b*": -3, "C*": 4}, "sunlight_absorbed_by_an_opaque_piece_percent": 53, "daylight_through_a_10_nm_film_percent": 29, "width_of_hyperbolic_range_eV": 0.0, "absorption_of_a_small_sphere_in_water_um2_per_um3": {"400 to 700 nm": 13, "700 to 1350 nm": 7.5}, "mean_interband_ε2_from_800_to_2500_nm": 19}, "ground_state": {"method": "r²SCAN+rVV10", "program": "dft", "energy_above_hull_meV_per_atom": 99, "magnetic_order": "none"}, "notes_on_the_results": {"notes": ["The free electrons' plasma energy is 2.93 eV (3.1 across c and 2.5 along c). The plasmon is given for light polarised across c, where the crystal conducts best. That polarisation's ε₁ first rises through zero at 1.42 eV, but with an ε₂ of 8.8 that is too damped to count as a plasmon. The lowest zero that is sharp, or has little loss, is the plasmon at 10.63 eV.", "Up to 8 eV, the mean ε₂ of the transitions between bands has a local peak of 18 at 2.5 eV. For light polarised across c, the ε₂ of the transitions between bands is already over 1 at 0.3 eV, the lowest energy that is looked at, so no onset is given. A clear window, in which it stays under 1 just above the plasmon, is looked for only where the plasmon lies under 5 eV.", "At 633 nm, depending on the polarisation, it reflects 39% across c and 42% along c, a contrast of 3 points.", "Between 0.5 and 5 eV, a small sphere of it in water absorbs with its most prominent peak at 1.39 eV, where its cross-section for each volume is 11 μm² per μm³ and ε is −1.1 + 9.1i for the polarisation that absorbs most. By 5 eV that cross-section has risen further, to 59. The sphere's plasmon needs ε₁ near −3.5 and a small ε₂.", "From 0.82 eV to 1.41 eV, ε₁ is negative for one polarisation and positive for another, and that is the widest of several such stretches. But to count as hyperbolic it has to be larger in size than ε₂ in both, and no such range is 0.05 eV wide. Within that stretch it comes nearest at 1.24 eV, where ε is −6.6 + 15i across c and 12 + 9.0i along c."]}, "run_times": {"this_property": ["r²SCAN+rVV10 single point with independent-particle optics (7 atoms, 243 k-points, 162 bands, k·p interpolation between the k-points): 2.8 min on 4 vCPUs (Intel Xeon)."]}}